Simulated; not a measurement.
{"formula": "VWO4", "space_group": "Pbcn", "property": "magnetic ground state among collinear orders", "method": {"name": "r²SCAN+U (U = 1 eV on V and 3 eV on W)", "program": "dft", "known_error": "On oxides and halides with a U in our tests, it told rightly whether a magnet has a net moment or is an antiferromagnet in 158 of 184, missed measured ordered moments by 0.3 μB on average, and gave an order to 10 of 11 that really have none. Its competing phases and elements may have used one too. Put on one zero, their energies agreed within 0.13 meV per atom in nine of ten, but about one magnetic run in fifty ended in another state."}, "notes": ["The moments are spins alone, and a site's is that within a sphere whose radius is about 0.4 of its atom's shortest bond. That holds only a third to three quarters of a 4d or 5d ion's spin.", "A label such as O2 counts that element's sites, in the structure's order.", "The values with spin–orbit coupling rest on a further run, with no atom moved and the spins started along c. All the others leave it out.", "The polarisation is averaged over about 0.1 eV.", "The magnetic orders were compared without spin–orbit coupling, which is strong on W, and can change which is lowest."], "caution": "Some of these results are doubtful; see the notes after them.", "structure": {"cell": {"a": 4.505, "b": 11.538, "c": 4.902}, "sites": [["V", "4c", 0, 0.0633, 0.25], ["W", "4c", 0, 0.322, 0.25], ["O", "8d", 0.232, 0.1918, 0.0752], ["O", "8d", 0.247, 0.0658, 0.5804]], "relaxed_in": "r²SCAN+U (U = 1 eV on V and 3 eV on W)", "starting_structure": "a calculated one from the Materials Project"}, "values": {"magnetic_order": "ferromagnetic", "kind_of_order_is_decided_in_this_method": true, "net_moment_μB_per_formula_unit": 3.0, "magnetisation_T": 0.55, "site_moments_μB": {"V": 1.55, "W": 0.52, "O2": -0.04}, "spin_polarisation_at_fermi_level_percent": 100, "whole_band_gap_of_the_insulating_spin_eV": 3.83, "with_spin_orbit": {"sizes_of_spin_moments_μB": {"V": 1.54, "W": 0.5}, "net_spin_moment_μB_per_formula_unit": 2.97}, "without_it_on_the_same_k_points": {"sizes_of_spin_moments_μB": {"V": 1.55, "W": 0.52}, "net_spin_moment_μB_per_formula_unit": 3.0}, "list_of_orders": [{"order": "parallel spins", "energy_meV_per_magnetic_atom": 0}, {"order": "spins opposed in all of the V–V pairs at 2.85 Å, none of the V–W pairs at 2.98 Å, 1/3 at 3.58 Å and none of the W–W pairs at 3.72 Å", "energy_meV_per_magnetic_atom": 9.6}, {"order": "spins opposed in half of the V–V pairs at 2.85 Å, none of the V–W pairs at 2.98 Å, 1/3 at 3.58 Å and half of the W–W pairs at 3.72 Å", "energy_meV_per_magnetic_atom": 23}, {"order": "V opposed to W (spins opposed in none of the V–V pairs at 2.85 Å, all of the V–W pairs at 2.98 Å, all at 3.58 Å and none of the W–W pairs at 3.72 Å) (0.4 μB on W)", "energy_meV_per_magnetic_atom": 62}]}, "ground_state": {"method": "r²SCAN+U", "program": "dft", "energy_above_hull_meV_per_atom": 51}, "notes_on_the_results": {"notes": ["By their coarse meshes of k-points, the list's energies can be several meV off.", "The crystal lies 51 meV per atom above another structure of this formula, one built by analogy with a form of CrWO₄, in space group Cmmm.", "This is the lowest state found from 22 collinear starts. The list's distances and energies, per V or W atom, are from rougher runs with fewer k-points, on the structure relaxed from parallel spins. With the two compared states relaxed and with the full k-points, the best other state lies 7.5 meV per V or W atom higher. The list leaves out further states, from +24 up.", "The electrons with a U may settle in several states, and this is the lowest that a search found in this cell.", "It is a half-metal, with its gap in the minority spin.", "The crystal comes out as a metal with its U, which suits insulators: a U favours moments, and an order of charges or orbitals that would open a gap can be missed."]}}